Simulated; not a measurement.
{"formula": "NaCeBr4", "space_group": "C2/m", "property": "electric field gradients and quadrupole couplings", "method": {"name": "r²SCAN+rVV10", "program": "dft", "known_error": "In our tests on 74 crystals, none a known magnet or with a U, 83 quadrupole couplings lay typically 10% from the measured ones, but small ones can be far off, and in four salts with nearly degenerate d orbitals Fe's Mössbauer splittings were mostly 1.6 to 3 times too large."}, "notes": ["The gradients are for atoms at rest. Vzz is the tensor's principal value of largest size. A coupling is the size of eQVzz/h, for the isotope's tabulated quadrupole moment Q (Stone, IAEA, INDC(NDS)-0833, 2021). A site's number counts its element's sites in the structure's order.", "Spin–orbit coupling is left out, which can move the gradients at and beside Ce. In our tests it moved some heavy elements' by next to nothing, and Bi's in Bi₂Se₃ by over half.", "The gradients are those of the magnetic state, whose order, uneven filling of the orbitals or slight distortion can give a site a gradient or an asymmetry that the structure's symmetry forbids. Where it makes a site's atoms differ, the largest is given. An NQR line leaves out the hyperfine field of that order, which would split it.", "The remaining notes are on the crystal's structure and ground state.", "r²SCAN leaves the 4f electron of trivalent Ce at the Fermi level, which can make an insulator a metal. A partly filled 4f shell has several states in r²SCAN, and a calculation can end in one that is up to 0.1 eV per atom above the lowest.", "r²SCAN+rVV10 can choose the wrong magnetic order, or give one to a crystal that really has none."], "caution": "Some of these results are doubtful; see the notes after them.", "values": {"sites": {"Na": {"Vzz_1e21_V_per_m2": 0.39, "asymmetry": 0.59, "isotope": "23Na", "quadrupole_coupling_size_MHz": 0.992, "highest_NQR_line_MHz": 0.524}, "Ce": {"Vzz_1e21_V_per_m2": null}, "Br1": {"Vzz_1e21_V_per_m2": -6.14, "asymmetry": 0.44, "Vzz_axis": "towards a neighbouring Na", "isotope": "79Br", "quadrupole_coupling_size_MHz": 45.8, "highest_NQR_line_MHz": 23.6}, "Br2": {"Vzz_1e21_V_per_m2": 3.26, "asymmetry": 0.8, "Vzz_axis": "towards a neighbouring Ce", "isotope": "79Br", "quadrupole_coupling_size_MHz": 24.3, "highest_NQR_line_MHz": 13.4}}}, "structure": {"cell": {"a": 12.645, "b": 4.398, "c": 7.384, "beta": 101.06}, "sites": [["Na", "2a", 0, 0, 0], ["Ce", "2d", 0, 0.5, 0.5], ["Br", "4i", 0.1292, 0, 0.3854], ["Br", "4i", 0.378, 0, 0.1322]], "relaxed_in": "r²SCAN+rVV10", "starting_structure": "a calculated one from the Alexandria database"}, "ground_state": {"method": "r²SCAN+rVV10", "program": "dft", "energy_above_hull_meV_per_atom": 68, "magnetic_order": "ferromagnetic", "kind_of_order_is_decided_in_this_method": false}, "notes_on_the_results": {"notes": ["In 10²¹ V/m², Vzz comes out as −10.1 (asymmetry 0.67) at Ce. That isn't given as a value, since the f shell may be partly filled, and this calculation can't be relied on for which of its orbitals are filled.", "By Löwdin's projections, Br1's p orbital along the axis of Vzz holds 1.86 electrons, and the two across it 1.77 each on average; Br2's p orbital along the axis of Vzz holds 1.78 electrons, and the two across it 1.86 each on average. These counts move charge from anions to cations, so they compare only between sites with like neighbours, and to about 0.03 electron. In our tests an imbalance of under 0.2 electron followed the gradient poorly.", "Where the asymmetry is near 1, Vzz's sign and axis say little.", "The remaining notes are on the crystal's structure and ground state.", "The magnetic order is undecided, since the lowest states are too close to rank with confidence.", "The magnetic order is in doubt, since the runs that ranked the orders may have filled the orbitals differently.", "Beside the open 4f shell of trivalent Ce, the gap in r²SCAN+rVV10 usually opens at the 4f levels, and one of this size was typically a third of HSE06's in our tests."]}, "run_times": {"this_property": ["r²SCAN+rVV10 single point with electric field gradients (6 atoms, 200 k-points, spin-polarised): 56 s on 16 vCPUs (Intel Xeon).", "r²SCAN+rVV10 single point (6 atoms, 200 k-points, spin-polarised): 49 s on 16 vCPUs (Intel Xeon).", "Together these used 28 vCPU-minutes."]}}